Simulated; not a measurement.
{"formula": "LaOs4B4", "space_group": "P4_2/n", "property": "surface energy and work function", "of": {"face": "(1 0 0)", "termination": "half a plane of La, with Os at 0.81 Å beneath it as cut"}, "method": {"name": "r²SCAN on a slab", "program": "dft", "known_error": "In our r²SCAN tests, work functions were 0.2 eV too low on average and up to 0.7 (37 faces of 16 crystals), and five elements' mean surface energies within 21% of measurement; compounds' are untested."}, "notes": ["The surface stress is rough: in our test on one face of a metal, it went from 0.8 to 1.9 N/m with the mesh and the thickness.", "The cut leaves half of one plane on each side, and a face that ends in a whole plane can have very different values.", "The cut breaks 19.7 Os–Os (2.74 to 2.78 Å), 13.1 La–B (2.94 to 3.09 Å), 13.1 La–Os (3.23 to 3.24 Å), 6.6 Os–B (2.14 Å) and 3.3 La–La (3.98 Å) bonds per nm², besides 6.6 La–B (3.47 Å) contacts, for the two new faces together.", "The slab is bare and stoichiometric. A learned potential (PET-OMat) chose its cut and starting positions, from which r²SCAN relaxed it. A reconstruction may have been missed, and no other thickness was tried.", "The values leave out spin–orbit coupling."], "structure": {"origin_choice": 2, "cell": {"a": 7.642, "c": 3.983}, "sites": [["La", "2a", 0.25, 0.25, 0.25], ["Os", "8g", 0.105, 0.6443, 0.1411], ["B", "8g", 0.031, 0.9143, 0.1416]], "relaxed_in": "r²SCAN", "starting_structure": "a calculated one from the Materials Project", "slab": {"atoms": 72, "thickness_A": 15.3, "surface_cell": {"a": 7.64, "b": 7.97, "gamma": 90.0}}}, "values": {"surface_energy_J_per_m2": 2.4, "work_function_eV": 3.36, "tensile_surface_stress_averaged_over_directions_N_per_m": 0.5, "outer_atoms_move_out_from_slab_middle_A": {"La": -0.2}}, "ground_state": {"method": "r²SCAN", "program": "dft", "energy_above_hull_meV_per_atom": 0, "magnetic_order": "none"}, "notes_on_the_results": {"notes": ["Another cut of this face gives 2.42 J/m²."]}, "run_times": {"this_property": ["The learned potential PET-OMat, first guess at the structure, which DFT may not use (18 atoms): 8 s on 4 vCPUs (Intel Xeon).", "The learned potential PET-OMat, screening and relaxations of candidate slabs, 3 runs (at most 112 atoms): from 86 s (1 face) to 7.7 min (13 faces) on 16 vCPUs (AMD EPYC), summing to 11 min.", "r²SCAN relaxation in a fixed cell, 5 runs (cell with vacuum): from 46 s (54 atoms, 25 k-points, 7 steps) to 1.9 min (72 atoms, 25 k-points, 8 steps) on 16 vCPUs, summing to 6.5 min.", "r²SCAN single point, 10 runs: from 21 s (18 atoms, 1,088 k-points) to 2.4 min (72 atoms, 56 k-points, cell with vacuum) on 16 vCPUs (AMD EPYC), summing to 9.7 min.", "Together these used 7.2 vCPU-hours.", "These runs were for 5 cuts of its faces together."]}}